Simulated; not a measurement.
{"material": "amorphous Si₇₂Li₂₈ oxide", "nominal_atomic_percent": {"Li": 10.85, "O": 61.24, "Si": 27.91}, "how_its_cells_were_made": "The learned potential PET-MAD-S 1.6 cooled 6 melts of about 99 atoms (starting temperature 4000 to 4500 K) at 110 to 120 K/ps, with its pressure corrected to DFT's, to 45% of their starting temperature, and then to 300 K in a few ps. VASP, in r²SCAN+rVV10 without spin, then relaxed each glass's atoms and volume at 0 K. Springs kept the hot anions from pairing. So fast a quench leaves more disorder than a real glass has, and the composition may really crystallise or unmix.", "cell": "Number 2 of 6. One cell's values scatter about the glass's.", "atoms_in_the_cell": {"Li": 12, "O": 62, "Si": 28}, "structure": {"method": "A learned potential's quench, last relaxed in r²SCAN+rVV10 by our DFT code.", "cubic_cell_side_angstrom": 11.271, "positions_angstrom": {"Li": [[8.31, 3.23, 4.66], [1.05, 5.13, 0.04], [3.94, 4.45, 9.59], [7.08, 4.44, 9.15], [5.42, 4.58, 6.9], [7.0, 6.66, 0.0], [6.49, 4.23, 0.59], [9.63, 1.35, 7.27], [7.98, 10.6, 8.41], [8.03, 6.59, 2.36], [5.33, 6.49, 9.41], [2.55, 9.02, 6.73]], "O": [[7.24, 10.5, 6.39], [1.94, 0.91, 4.67], [4.58, 2.11, 9.76], [11.04, 5.44, 5.79], [6.06, 6.72, 2.71], [1.0, 3.05, 5.81], [8.82, 1.68, 2.43], [7.32, 3.27, 10.56], [3.27, 2.67, 3.3], [5.54, 8.24, 6.28], [9.3, 8.28, 3.06], [11.27, 1.37, 0.93], [9.6, 4.71, 9.96], [9.26, 2.39, 8.89], [8.64, 10.49, 1.84], [9.37, 7.64, 9.69], [7.82, 8.24, 5.19], [5.48, 4.12, 2.97], [10.39, 7.92, 5.43], [0.4, 0.75, 6.99], [10.96, 3.96, 7.83], [2.53, 7.58, 8.4], [0.33, 3.01, 10.16], [0.95, 9.63, 8.14], [9.99, 3.61, 1.06], [3.88, 7.31, 1.28], [8.62, 1.53, 5.76], [5.2, 5.51, 11.12], [2.65, 5.59, 10.66], [7.68, 5.0, 4.05], [8.95, 1.29, 11.18], [0.13, 7.18, 7.71], [3.29, 4.84, 1.77], [5.3, 5.85, 5.06], [4.36, 5.65, 8.07], [7.62, 8.56, 7.92], [6.36, 0.54, 1.68], [10.24, 8.83, 0.67], [7.74, 8.06, 0.98], [8.02, 5.37, 0.9], [9.0, 6.45, 7.29], [0.63, 7.89, 10.21], [0.63, 0.43, 9.68], [5.3, 9.37, 1.93], [7.28, 0.16, 3.96], [4.24, 8.04, 3.9], [7.06, 1.02, 9.25], [2.38, 1.79, 11.16], [9.77, 10.88, 8.24], [2.86, 1.59, 7.05], [1.98, 5.09, 7.25], [10.55, 6.17, 0.43], [4.34, 0.08, 0.27], [3.56, 10.34, 6.38], [4.58, 2.66, 1.01], [7.14, 6.32, 9.24], [5.24, 0.71, 7.63], [3.22, 7.09, 6.07], [3.88, 0.14, 2.83], [9.41, 10.32, 4.9], [4.53, 1.22, 5.13], [6.12, 3.27, 7.97]], "Si": [[0.06, 11.02, 8.29], [10.45, 7.63, 10.9], [8.27, 7.18, 8.58], [10.37, 3.52, 9.22], [8.89, 8.92, 1.58], [9.27, 8.73, 4.6], [10.4, 6.75, 6.53], [4.06, 0.52, 6.56], [3.41, 1.19, 3.97], [4.62, 7.34, 5.3], [7.01, 8.89, 6.43], [7.77, 0.4, 2.46], [0.83, 1.57, 10.8], [1.53, 1.54, 6.13], [9.77, 1.99, 1.13], [3.75, 5.84, 0.51], [4.12, 3.57, 2.28], [0.67, 4.39, 6.63], [5.75, 1.87, 8.61], [1.02, 8.1, 8.68], [6.2, 5.39, 3.72], [3.03, 6.29, 7.51], [8.09, 2.01, 10.03], [3.98, 1.62, 11.17], [9.4, 4.95, 0.32], [8.18, 0.09, 5.31], [4.98, 10.94, 1.72], [4.89, 7.87, 2.41]]}}, "density": {"method": "The volume that VASP's r²SCAN+rVV10 gave after the learned potential's quench.", "known_error": "It was 4% from the measured density (root mean square) in 45 oxide glasses and dense films.", "g_per_cm3": 2.16}, "thermal_conductivity": {"method": "Calculated by the harmonic theory of Allen and Feldman, in r²SCAN+rVV10 without spin, by our plane-wave PAW DFT code. That relaxed the cell's atoms again at its volume, to 0.003 eV/Å, and found its force constants by perturbation theory, at 500 eV and Γ. They were interpolated to 4×4×4 wavevectors, with the long-ranged forces of the Born charges. A mode's diffusivity sums its couplings to the others by the heat flux, and we gave that sum's delta function a Gaussian's standard deviation of 1.4 meV, which is four spacings of the lower half of the modes. The modes have Bose–Einstein statistics, and the structure is frozen at every temperature. Anharmonicity, the long free paths of sound waves, any electrons' heat and a film's interfaces are left out.", "known_error": "It usually reads low, and it failed its check on films. For about 55 bulk oxide glasses at room temperature, it gave a median 0.8 of the measured value, and 0.65 to 1.1 for eight in ten. About a quarter of those were measured as diffusivities, which we multiplied by our own heat capacities. For 19 oxide and nitride films the median was 0.8 too, but that range was 0.5 to 1.6, and it predicted the changes between one laboratory's films no better than assuming none. In–Zn and In–Ga–Zn oxides read 0.45 to 0.75, and no oxide of Hf or Zr could be checked. Other temperatures are nearly unchecked, and the cold values can be much lower still, as Si₃N₄'s was at 100 K.", "at_300_k_w_per_m_k": 0.872, "along_x_y_and_z_at_300_k_w_per_m_k": [0.822, 0.982, 0.812], "by_temperature_w_per_m_k": {"100 K": 0.426, "150 K": 0.598, "200 K": 0.719, "250 K": 0.806, "300 K": 0.872, "400 K": 0.962, "500 K": 1.02, "600 K": 1.06}}, "dielectric_response": {"method": "Perturbation theory in r²SCAN+rVV10 by our DFT code, on a shifted 2×2×2 mesh, with the ions' part from the harmonic modes at Γ. One soft mode can dominate that part in a cell.", "known_error": "These weren't themselves checked against measurements. In 356 oxide cells both constants were a median 2% above those of a method in VASP, whose static constant erred by about 25% against measured oxides. That one was 1.6 to 1.8 times too high for five of nine films with much La or Zr, and only 0.4 to 0.6 of the four highest measured constants, those of Nb₂O₅, SrTa₂O₆, LaLuO₃ and a bismuth borate.", "electronic_dielectric_constant": 2.17, "static_dielectric_constant": 5.07, "mean_born_charges_e": {"Li": 1.03, "O": -1.59, "Si": 3.08}}, "run_times": ["r²SCAN+rVV10 relaxation, perturbation theory with a field and Allen–Feldman sums in our DFT code (102 atoms): 444 s on 16 vCPUs (AMD EPYC)."]}